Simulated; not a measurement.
{"formula": "La3FeCu", "space_group": "C2/m", "property": "magnetic ground state among collinear orders", "method": {"name": "r²SCAN", "program": "dft", "known_error": "On metals of V to Ni other than oxides and halides in our tests, it told rightly whether a magnet has a net moment or is an antiferromagnet in 82 of 96, made strong magnets' net moments 14% too large on average, and gave moments to 13 of 22 that have no magnetic order. Its competing phases and elements may have used any of our builds. Put on one zero, their energies agreed within 0.13 meV per atom in nine of ten, but about one magnetic run in fifty ended in another state."}, "notes": ["The moments are spins alone, and a site's is that within a sphere whose radius is about 0.4 of its atom's shortest bond.", "A label such as La1 counts that element's sites, in the structure's order.", "Moments that are too large can reverse the polarisation's sign, as they do in iron.", "r²SCAN puts the magnetic metals Cr, Fe and Co too low in energy beside many of their compounds, so one that has been made can seem unstable, most of all where that element is among its competing phases.", "In our tests r²SCAN made most magnetic metals' net moments too large, a few by over half. A weak moment can be several times too large, and even a large one may not be real."], "caution": "Some of these results are doubtful; see the notes after them.", "values": {"magnetic_order": "ferromagnetic", "kind_of_order_is_decided_in_this_method": true, "net_moment_μB_per_formula_unit": 2.73, "magnetisation_T": 0.23, "site_moments_μB": {"La1": 0.09, "La3": -0.08, "Fe": 2.55}, "spin_polarisation_at_fermi_level_percent": -15, "list_of_orders": [{"order": "parallel spins", "energy_meV_per_magnetic_atom": 0}, {"order": "spins opposed in none of the Fe–Fe pairs at 2.39 Å, all at 7.35 Å and none at 7.92 Å", "energy_meV_per_magnetic_atom": 18.4}, {"order": "spins opposed in none of the Fe–Fe pairs at 2.39 Å, all at 7.35 Å and half at 7.92 Å", "energy_meV_per_magnetic_atom": 25}, {"order": "spins opposed in none of the Fe–Fe pairs at 2.39 Å, none at 7.35 Å and all at 7.92 Å", "energy_meV_per_magnetic_atom": 28}, {"order": "spins opposed in all of the Fe–Fe pairs at 2.39 Å, all at 7.35 Å and none at 7.92 Å", "energy_meV_per_magnetic_atom": 326}]}, "structure": {"cell": {"a": 16.636, "b": 3.917, "c": 8.614, "beta": 95.76}, "sites": [["La", "4i", 0.0643, 0, 0.3236], ["La", "4i", 0.2278, 0, 0.6811], ["La", "4i", 0.4025, 0, 0.0639], ["Fe", "4i", 0.2219, 0, 0.0526], ["Cu", "4i", 0.4256, 0, 0.4224]], "relaxed_in": "r²SCAN", "starting_structure": "a calculated one from the Alexandria database"}, "ground_state": {"method": "r²SCAN", "program": "dft", "energy_above_hull_meV_per_atom": 113}, "notes_on_the_results": {"notes": ["By their coarse meshes of k-points, the list's energies can be several meV off.", "The polarisation is averaged over about 0.1 eV, and is negative since it favours the minority spin.", "This is the lowest state found from 12 collinear starts. The list's distances and energies, per Fe, are from rougher runs with fewer k-points, on the structure relaxed from parallel spins. With the two compared states relaxed and with the full k-points, the best other state lies 7.1 meV per Fe higher. The list leaves out further states, from +31 up."]}}